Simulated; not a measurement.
{"formula": "BaAg2ZnF6", "space_group": "P2_1/c", "property": "effective masses", "method": {"name": "r²SCAN without spin–orbit coupling or phonons, as the bare bands' conductivity masses, averaged over each edge's carriers at 300 K", "program": "The DFT code and BoltzTraP2 26.3.1", "known_error": "We have no test on bands as narrow as its holes', whose masses depend strongly on the functional, and whose real carriers often hop as small polarons, while in our tests the electrons' masses of 12 semiconductors were 8% off HSE06's."}, "notes": ["A carrier's mass is the harmonic mean over directions.", "The distance to the next band is the least at one k-point, among the states within 0.1 eV of the edge.", "Coordinates of k are in the reciprocal axes of the conventional cell.", "The remaining notes are on the crystal's structure and ground state.", "r²SCAN puts Cu's and Ag's filled d levels too high, so such a compound's gap is typically 1 to 2 eV too narrow, and can close."], "values": {"electron_mass_mₑ": 0.5, "electron_masses_by_direction_mₑ": {"along b": 0.48, "at 13° from a": 0.5, "at 13° from the normal to the ab plane": 0.52}, "electron_density_of_states_mass_mₑ": 0.5, "effective_density_of_conduction_states_at_300_K_per_cm3": 8.8e+18, "conduction_bottom_at": "Γ", "distance_to_the_next_conduction_band_eV": 2.03, "hole_mass_mₑ": 7.7, "hole_masses_by_direction_mₑ": {"along b": 4.5, "at 19° from a": 7.0, "at 19° from the normal to the ab plane": 42}, "hole_density_of_states_mass_mₑ": 8.7, "effective_density_of_valence_states_at_300_K_per_cm3": 6.4e+20, "valence_top_at": "zone-boundary point k = (0.5, 0, −1)", "distance_to_the_next_valence_band_eV": 0.0}, "structure": {"cell": {"a": 5.842, "b": 6.276, "c": 10.289, "beta": 125.13}, "sites": [["Ag", "4e", 0.2511, 0.0465, 0.7372], ["Ba", "2a", 0, 0, 0], ["Zn", "2d", 0.5, 0, 0.5], ["F", "4e", 0.1576, 0.1099, 0.2863], ["F", "4e", 0.2487, 0.6525, 0.0383], ["F", "4e", 0.4526, 0.2345, 0.1038]], "relaxed_in": "r²SCAN", "starting_structure": "a calculated one from the Alexandria database"}, "ground_state": {"method": "r²SCAN", "program": "dft", "energy_above_hull_meV_per_atom": 77, "magnetic_order": "none"}, "run_times": {"this_property": ["r²SCAN single point with band energies, 5 runs (20 atoms, 36 k-points): from 7 s (bands at 57 k-points) to 42 s (bands at 320 k-points) on 16 vCPUs (AMD EPYC), summing to 2.1 min.", "r²SCAN single point with band energies (20 atoms, 36 k-points, bands at 1 k-point): 14 s on 4 vCPUs (AMD EPYC).", "BoltzTraP2, band interpolation and Boltzmann transport (20 atoms, 9 bands, 530 irreducible k-points): 10 s on 4 vCPUs (AMD EPYC).", "Together these used 35 vCPU-minutes."]}}